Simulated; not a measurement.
{"formula": "Zr3Ag2", "space_group": "I4/mmm", "property": "Bader charges", "method": {"name": "r²SCAN, with Bader's analysis of the density", "program": "our DFT code", "known_error": "In our tests on over 100 crystals, our DFT code's and VASP's mean charges of an element differed by 0.01 e in the median, and by about 0.3 e at most, in perchlorates, where our DFT code's match a calculation with all the electrons."}, "notes": ["Sites are numbered by element in the order of the structure's list, and are given only where an element's atoms differ by 0.05 e or more.", "A Bader charge is not an oxidation state: in a salt it's usually smaller, and in an alloy it also counts how the atoms share the space.", "Our own script averages the atoms' charges, and gives any maximum of the density on a bond between two like atoms of a non-metal or metalloid to those atoms.", "Electrons between the atoms, as in an electride, count as an atom's unless the density has a maximum there."], "caution": "The crystal's structure or ground state is in some doubt; see the notes after the results.", "values": {"mean_charges_e": {"Zr": 0.85, "Ag": -1.14}, "charges_of_unlike_sites_e": {"Zr1": 1.16, "Zr2": 0.69}, "mean_basin_volumes_Å3": {"Zr": 18.4, "Ag": 23.7}, "electrons_outside_the_atoms_per_formula_unit": 0.27}, "structure": {"cell": {"a": 3.174, "c": 20.599}, "sites": [["Zr", "2a", 0, 0, 0], ["Zr", "4e", 0, 0, 0.1978], ["Ag", "4e", 0, 0, 0.4021]], "relaxed_in": "r²SCAN", "starting_structure": "a calculated one from the Alexandria database"}, "ground_state": {"method": "r²SCAN", "program": "our DFT code", "energy_above_hull_meV_per_atom": 62, "magnetic_order": "antiferromagnetic"}, "notes_on_the_results": {"notes": ["The density has maxima away from the nuclei, whose 0.27 electrons per formula unit belong to no atom.", "The remaining notes are on the crystal's structure and ground state.", "DFT often gives a metal weak moments that the real one lacks, so this one's may not be real.", "In its magnetic order, a distortion shifts atoms by up to 0.03 Å, which is averaged out in the structure that is given."]}, "run_times": {"this_property": ["Our DFT code, r²SCAN single point with Bader charges (20 atoms, 288 k-points, spin-polarised): 1.9 min on 16 vCPUs (AMD EPYC)."]}}